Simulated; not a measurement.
{"formula": "Y4Ga2O9", "space_group": "P2_1/c", "property": "point defect", "of": {"defect": "Y vacancy", "site": ["Y", "4e", 0.4079, 0.6309, 0.058]}, "method": {"name": "r²SCAN supercell at one k-point, searched from several starting structures in PBEsol, corrected for its size, and set against HSE06's band edges", "program": "VASP 6.6.1, with our DFT code for the band edges and the permittivity, and pydefect 0.10.1 for the correction", "known_error": "This sort of defect wasn't checked systematically, but donors' levels deeper than 0.1 eV were 0.4 eV from measured ones on average, and anion vacancies' 0.6 eV, and localised holes were up to 0.8 eV too deep; formation energies were 0.5 eV off for Schottky and Frenkel pairs, nearly all in halides, and a like calculation of neutral oxygen vacancies was 0.8 eV off."}, "notes": ["At a charge of −1 or above, the vacancy's holes can bond the anions around it in many ways. So further starting structures brought those anions together, or moved one towards the empty site. The most promising new structures, if any, were also relaxed in r²SCAN, and count where it finds them clearly lower. A still lower one isn't ruled out.", "The remaining notes are on the crystal's structure and ground state.", "The gap in r²SCAN is typically 20 to 30% too narrow, by our tests."], "caution": "Some of these results are doubtful; see the notes after them.", "values": {"host_band_gap_eV": 5.34, "stable_charges": [3, 2, 1, -2, -3], "further_charges_may_be_stable": true, "transition_levels": [{"charges": "+3/+2", "above_valence_band_eV": 0.51, "below_conduction_band_eV": 4.83}, {"charges": "+2/+1", "above_valence_band_eV": 0.77, "below_conduction_band_eV": 4.57}, {"charges": "+1/-2", "above_valence_band_eV": null, "below_conduction_band_eV": null}, {"charges": "-2/-3", "above_valence_band_eV": 1.93, "below_conduction_band_eV": 3.4, "kind": "hole localised at the defect"}], "formation_energy_with_fermi_level_at_valence_band_top_eV": {"+3": 3.53, "+2": 4.04, "+1": 4.8, "0": 6.14, "-1": 7.57, "-2": 8.55, "-3": 10.49}, "formation_energy_with_fermi_level_in_mid_gap_eV": 2.48, "growth_for_these_energies": {"favours_the_defect": "most", "chemical_potentials_from_elements_at_0_K_eV": {"Y": -8.03}, "in_equilibrium_with": ["the phases into which the crystal would decompose, in its place", "O₂ gas at 1000 K and 1 bar", "solid Y₂O₃ from the Materials Project"]}, "opposite_growth": {"chemical_potentials_from_elements_at_0_K_eV": {"Y": -4.21}, "in_equilibrium_with": ["the phases into which the crystal would decompose, in its place", "elemental Ga", "solid Y₂O₃ from the Materials Project", "solid Y₃Ga₅O₁₂ from the Materials Project"], "adds_to_formation_energy_eV": 3.82}, "unpaired_electrons": {"+3": 0, "+2": 1, "+1": 0, "-2": 1, "-3": 0}, "capture_of_a_carrier": {"charge_before": -2, "captures": "electron", "zero_phonon_line_eV": 3.4, "relaxation_energy_eV": 1.27, "mean_phonon_energy_meV": 46, "huang_rhys_factor": 27.8, "classical_barrier_to_nonradiative_capture_eV": 0.89, "emission_peak_if_radiative_eV": 2.13, "emission_width_at_300_K_eV": 0.67}}, "structure": {"cell": {"a": 7.359, "b": 10.535, "c": 11.307, "beta": 107.87}, "sites": [["Y", "4e", 0.0841, 0.115, 0.4095], ["Y", "4e", 0.236, 0.6183, 0.7201], ["Y", "4e", 0.2741, 0.1001, 0.7995], ["Y", "4e", 0.4079, 0.6309, 0.058], ["Ga", "4e", 0.0851, 0.6729, 0.3914], ["Ga", "4e", 0.4463, 0.1678, 0.1209], ["O", "4e", 0.0251, 0.5149, 0.3266], ["O", "4e", 0.0351, 0.2345, 0.7478], ["O", "4e", 0.1179, 0.7393, 0.5455], ["O", "4e", 0.1882, 0.0058, 0.6052], ["O", "4e", 0.3136, 0.2356, 0.9719], ["O", "4e", 0.3213, 0.7315, 0.387], ["O", "4e", 0.3342, 0.0009, 0.3915], ["O", "4e", 0.4333, -0.0018, 0.141], ["O", "4e", 0.4783, 0.2467, 0.7688]], "relaxed_in": "r²SCAN", "starting_structure": "a calculated one from the Materials Project"}, "ground_state": {"method": "r²SCAN", "program": "our DFT code", "energy_above_hull_meV_per_atom": 29, "magnetic_order": "none"}, "notes_on_the_results": {"notes": ["Charges from +3 to −3 were calculated, in a supercell of 120 atoms whose images lie 11.4 Å apart. There, at one mean-value k-point, away from Γ, VASP relaxed 66 defect structures with PBEsol, and then, with r²SCAN, the best at each charge that the defect held. A relaxation stops, often at its first step in the second functional, once it is predicted to gain under 4 meV more in the first or 8 meV in the second, and that gain is counted. One that runs out of steps may have up to 50 meV left. The size correction (after Kumagai and Oba) uses a static permittivity of 12.8 to 14.7 by axis. Of three sites it is on the one that is lowest at a charge of −3, by 0.61 and 0.82 eV in PBEsol. Its other charges were started only there, and on another site its levels may differ. Of the four sites that Y has, only three were calculated.", "Aligned by the mean electrostatic potential, HSE06's valence-band top lies 0.76 eV below r²SCAN's, and its conduction-band bottom 0.31 eV above r²SCAN's, whose gap is 4.26 eV with the supercell's settings. Unless it is said below, a deep level stays put while those edges move, so its depth changes by that edge's shift.", "The level (+1/−2) isn't settled, since if the localised hole comes out too deep, it comes out too near the valence band. The crossing (+1/−3) doesn't depend on that, and lies 1.42 eV above the valence-band top. At the level (−2/−3) the hole is localised on a single O (one with 3 Y neighbours). Its energy is taken from the orbital that it empties, in the distorted cell with that orbital filled, since r²SCAN would spread it out, and moves with the valence-band top from r²SCAN to HSE06.", "At a charge of −3, its 7 nearest O (at first 2.27 to 2.59 Å away) move by 0.2 to 0.5 Å outwards. At a charge of +1, one O atom nearby moves 2.2 Å, into the empty site, and then has 2 O at 1.49 Å. At a charge of +2, with one unpaired electron and 70% of the atoms' spin on three O, one O atom nearby moves 2.1 Å, into the empty site, and then has 2 O at 1.39 Å. At a charge of +3, one O atom nearby moves 2.2 Å, into the empty site, and then has 2 O at 1.48 Å, while one other O atom moves 1.3 Å towards the site, and 5 atoms have between them formed 3 O–O bonds of 1.48 Å. At a charge of −2 the defect has the localised hole. 80% of its orbital is on one O. The O's 3 bonds to Y, of 2.17 Å, lengthen by 0.15 Å.", "At a charge of −1 it or the atoms near it can rearrange, but the best such structure that was found misses being stable by 0.27 eV where it comes nearest: one O atom nearby moves 1.1 Å, and then has 1 O at 1.50 Å, while one other O atom moves 1.0 Å.", "These energies put the crystal 29 meV per atom above its competing phases of other formulas, which is within the functional's error, so it is taken as level with them, which narrows the chemical potentials' range or fixes them.", "At a charge of −2 the defect can capture an electron from the conduction-band bottom, which frees 3.40 eV. The atoms then move, by 2.9 amu^½ Å in mass-weighted distance, and give 1.27 eV to phonons, so the emission peaks at 2.13 eV. Of that relaxation, 0.35 eV is the correction for the cell's size, mostly for the ions' polarisation beyond it. The motion and its forces are only those within the cell. By the forces that set off that motion, the phonons' mean energy is 46 meV, and so the Huang–Rhys factor is 28. That makes the band 0.57 eV wide at half its height in the cold, and 0.67 eV at 300 K. The two states' parabolas cross 0.89 eV up, which is the classical barrier to capture without light. Any error in HSE06's gap passes into these energies. Stiff modes rule the phonons' mean energy, so the Huang–Rhys factor is a lower bound. The electron is taken from its band's edge, though by this method it first traps itself in this crystal, by 0.65 eV, which would lower the zero-phonon line by as much. In our tests in GaN, this method's emission peaks were 0.15 to 0.9 eV too low.", "With the Fermi level at the valence-band top, Ga on Y's site and a distant vacancy of Ga together cost 2.6 eV less, so there this vacancy may turn into such a pair. By this method a hole also traps itself in the perfect crystal, by 0.83 eV, so no more than the rest of its depth binds it to the defect.", "These numbers aren't settled, and are only for information. Counted from the valence-band top, the runs put the level (+1/−2) at 1.25 eV.", "O₂ is taken as no richer than at 1000 K and 1 bar, and all else is at 0 K. With the Fermi level less than 1.84 eV below the conduction-band bottom its energy is below zero, so it would form until it had pushed the Fermi level back.", "The level (+3/+2) lies inside r²SCAN's own valence band, and would leave the gap if it moved with that edge to HSE06's. By this method, the last hole at a charge of +3 and +2 is bound hardly more deeply, if at all, than one that traps itself in the perfect crystal, which gains 0.83 eV with its self-interaction avoided. So it may belong or pass to the host, and those charges may not be stable. Only the nearest neighbours are listed, so longer bonds may be left out. HSE06 often makes so wide a gap too narrow, by a few tenths of an eV or, in the widest, by over 2 eV, so levels may lie further from one edge or both than is given, and one just inside the true gap may be missed. The edges' error also passes into the formation energies of charged states, and of those with a shallow or localised carrier."]}, "run_times": {"this_property": ["Our DFT code, r²SCAN single point (60 atoms, 12 k-points): 13 s on 16 vCPUs (Intel Xeon).", "Our DFT code, HSE06 single point with band energies (60 atoms, 6 k-points, bands at 1 k-point): 2.7 min on 32 vCPUs (Intel Xeon).", "Our DFT code, r²SCAN single point with band energies (60 atoms, 24 k-points, bands at 4 k-points): 22 s on 16 vCPUs (Intel Xeon).", "Our DFT code, r²SCAN DFPT Γ-point phonons, permittivity and Born charges with their ground state (60 atoms, 12 k-points, further k-points of its own for the field's response): 8.4 min on 16 vCPUs (Intel Xeon).", "pydefect, finite-size charge corrections, 85 runs: 2 to 6 s each on 4 vCPUs, summing to 3.7 min.", "Its runs, timed or not, include those on the perfect crystal, and any on an element, but not those behind its hull of competing phases."]}}